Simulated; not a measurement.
{"formula": "Na2ZnAlF7", "space_group": "Imma", "property": "spin–orbit splittings at the band edges", "method": {"name": "r²SCAN with spin–orbit coupling", "program": "dft", "known_error": "In our tests on 11 semiconductors with no atom heavier than tellurium, r²SCAN's split-off energies were typically 5% under the measured ones (in Carrier and Wei, arXiv:cond-mat/0403409), while its gaps are usually too narrow, and its spin splittings have had only one test against measurement (Sakano et al., arXiv:1205.3005)."}, "notes": ["The bands, and so the gap, were made self-consistent with spin–orbit coupling, with no atom moved.", "The crystal has an inversion, which with time reversal keeps every level twofold, so no band's spins are split.", "The remaining notes are on the crystal's structure and ground state.", "The gap of a halide in r²SCAN is typically 25 to 35% too narrow, by our tests."], "structure": {"cell": {"a": 7.052, "b": 10.104, "c": 7.352}, "sites": [["Na", "4a", 0, 0, 0], ["Na", "4c", 0.25, 0.25, 0.25], ["Zn", "4d", 0.25, 0.25, 0.75], ["Al", "4b", 0, 0, 0.5], ["F", "4e", 0, 0.25, 0.8745], ["F", "8h", 0, 0.0829, 0.278], ["F", "16j", 0.1862, 0.112, 0.5638]], "relaxed_in": "r²SCAN", "starting_structure": "a measured one from the Crystallography Open Database"}, "values": {"r²SCAN_gap_without_the_coupling_eV": 5.64, "r²SCAN_gap_with_the_coupling_eV": 5.64, "valence_top_at": "Γ", "conduction_bottom_at": "Γ", "valence_spin_splitting_meV": 0, "valence_spin_splitting_coefficient_α_eV_Å": 0, "conduction_spin_splitting_meV": 0, "conduction_spin_splitting_coefficient_α_eV_Å": 0}, "ground_state": {"method": "r²SCAN", "program": "dft", "energy_above_hull_meV_per_atom": 7, "magnetic_order": "none"}, "notes_on_the_results": {"notes": ["Without the coupling, neither edge is a threefold level that lies clear of the other bands, so no split-off energy is given."]}, "run_times": {"this_property": ["r²SCAN+SOC single point with band energies (22 atoms, 45 k-points, with a search for the band edges over many further k-points): 17 s on 16 vCPUs (AMD EPYC)."]}}